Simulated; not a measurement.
{"formula": "Sr6ZrO8", "space_group": "Fm-3m", "property": "point defect", "of": {"defect": "interstitial Zr"}, "method": {"name": "HSE06 supercell at one k-point, with the atoms held where r²SCAN left them after a search in PBEsol, and corrected for its size", "program": "VASP 6.6.1, with our DFT code for the band gap and the permittivities, and pydefect 0.10.1 for the correction", "known_error": "This sort of defect wasn't checked systematically, but donors' levels deeper than 0.1 eV were 0.3 eV from measured ones on average, and anion vacancies' 0.5 eV."}, "notes": ["Each charge's spin was chosen at a k-point that splits degenerate levels, and in PBEsol unless another came close there, so a higher one may be the true one. Only its likeliest places were calculated, so a lower one may have been missed. Only the nearest neighbours are listed, so longer bonds may be left out.", "The remaining notes are on the crystal's structure and ground state.", "The gap in r²SCAN is typically 20 to 30% too narrow, by our tests."], "caution": "Some of these results are doubtful; see the notes after them.", "structure": {"cell": {"a": 10.145}, "sites": [["Sr", "24d", 0, 0.25, 0.25], ["Zr", "4a", 0, 0, 0], ["O", "8c", 0.25, 0.25, 0.25], ["O", "24e", 0.211, 0, 0]], "relaxed_in": "r²SCAN", "starting_structure": "a calculated one from the Alexandria database"}, "values": {"host_band_gap_eV": 5.3, "stable_charges": [4, 3, 2, 0, -1, -2], "further_charges_may_be_stable": true, "transition_levels": [{"charges": "+4/+3", "above_valence_band_eV": 3.46, "below_conduction_band_eV": 1.84}, {"charges": "+3/+2", "above_valence_band_eV": 4.01, "below_conduction_band_eV": 1.29}, {"charges": "+2/0", "above_valence_band_eV": 4.57, "below_conduction_band_eV": 0.72}, {"charges": "0/-1", "above_valence_band_eV": 5.16, "below_conduction_band_eV": 0.14}, {"charges": "-1/-2", "above_valence_band_eV": 5.2, "below_conduction_band_eV": 0.1}]}, "ground_state": {"method": "r²SCAN", "program": "our DFT code", "energy_above_hull_meV_per_atom": 19, "magnetic_order": "none"}, "notes_on_the_results": {"notes": ["Charges from +4 to −4 were calculated, in a supercell of 60 atoms whose images lie 10.1 Å apart. There, at one mean-value k-point, away from Γ, VASP relaxed 25 defect structures with PBEsol, and then, with r²SCAN, the best at each charge that the defect held. A relaxation stops, often at its first step in the second functional, once it is predicted to gain under 4 meV more in the first or 8 meV in the second, and that gain is counted. One that runs out of steps may have up to 50 meV left. The size correction (after Kumagai and Oba) uses a static permittivity of 13.7.", "VASP then ran HSE06 on eight of the defect's structures and on the perfect cell, with the atoms held. Those are the states that were stable in r²SCAN or might become so, with any other spin that lay lowest in PBEsol but that neither of the two could hold, and the hybrid hasn't tested any other charge. The valence-band top is the perfect cell's highest level, moved by r²SCAN's step from its k-point to the true top, and the gap of 5.3 eV is HSE06's by our DFT code.", "As the Fermi level rises through the gap, the defect's charge goes from +4 to +3, then +2, then 0, then −1, then −2. (+4/+3) lies 3.46 eV above the valence-band top and 1.84 eV below the conduction-band bottom. (+3/+2) lies 4.01 eV above the valence-band top and 1.29 eV below the conduction-band bottom. (+2/0) lies 4.57 eV above the valence-band top and 0.72 eV below the conduction-band bottom. It takes more than one electron at once, but there the charge +1 lies 0.10 eV higher, so near that a negative U isn't shown. (0/−1) lies 5.16 eV above the valence-band top and 0.14 eV below the conduction-band bottom. (−1/−2) lies 5.20 eV above the valence-band top and 0.10 eV below the conduction-band bottom.", "Counting from the valence-band top, the study from r²SCAN's energies, in the same gap, has (+4/+3) at 3.42 eV; (+3/+2) at 4.03 eV; (+2/0) at 4.45 eV; (0/−1) at 5.05 eV; (−1/−2) at 5.08 eV.", "At a charge of +4, it has 3 O at 1.97 Å, and 3 O atoms have moved 0.9 to 1.0 Å towards it. At a charge of +3, with one unpaired electron and 73% of the atoms' spin on one Zr, it has 3 O at 2.01 Å, and 3 O atoms have moved 0.9 Å towards it. At a charge of +2, it has 3 O at 2.02 Å, and 3 O atoms have moved 0.8 Å towards it. At a charge of 0, with four unpaired electrons and 72% of the atoms' spin on one Zr, it has 2 O at 2.21 to 2.65 Å, and one O atom has moved 0.8 Å towards it. At a charge of −1, with three unpaired electrons and 64% of the atoms' spin on one Zr, it has 1 O at 2.20 Å, and one O atom has moved 0.8 Å towards it.", "Where Zr has a partly filled d or f shell, its levels are less sure, since its structures and spins come from semilocal functionals, and a hybrid too can misplace such a shell. That near the conduction-band bottom, and at so high a charge, (−1/−2) may not lie in the gap at all, given the error of the correction for the cell's size.", "The charge −1 is stable by only 0.02 eV, which is within this method's error, so it may not be stable at all. HSE06 often makes so wide a gap too narrow, by a few tenths of an eV or, in the widest, by over 2 eV, so levels may lie further from one edge or both than is given, and one just inside the true gap may be missed."]}, "run_times": {"this_property": ["Our DFT code, r²SCAN single point (15 atoms, 4×4×4 k-mesh): 7 s on 4 vCPUs (Intel Xeon 6975P-C).", "Our DFT code, HSE06 single point with band energies (15 atoms, 3×3×3 k-mesh, bands at 1 k-point): 19 s on 16 vCPUs (AMD EPYC).", "Our DFT code, r²SCAN single point with band energies (15 atoms, 4×4×4 k-mesh, bands at 4 k-points): 6 s on 4 vCPUs (Intel Xeon).", "Our DFT code, r²SCAN DFPT Γ-point phonons, permittivity and Born charges with their ground state (15 atoms, 4×4×4 k-mesh, further k-points of its own for the field's response): 73 s on 4 vCPUs (AMD EPYC 9R45).", "pydefect, finite-size charge corrections, 36 runs: 2 to 3 s each on 4 vCPUs, summing to 73 s.", "Its runs, timed or not, include those on the perfect crystal, and the semilocal search for the defect's structures."]}}